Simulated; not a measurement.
{"title": "A matched pair for the selective deposition of HfO₂: Hf(NMe₂)₄, with BuNH₂ as the inhibitor, on Ru(0001) and on HfO₂", "precursor": "Hf(NMe₂)₄ [tetrakis(dimethylamido)hafnium]", "inhibitor": "BuNH₂ [butylamine]", "co-reactant": "H₂O [water]", "series": ["Selective deposition: Hf(NMe₂)₄ [tetrakis(dimethylamido)hafnium], after each inhibitor, on two surfaces. The first is bare Ru(0001), and the second is amorphous HfO₂ with 6.7 OH per nm²"], "method": "Plane-wave PAW DFT, on periodic slabs. Learned potentials quenched any glass and proposed the poses and paths, and r²SCAN+rVV10 refined the lowest, so it gives the structures, bond lengths and charges. The other functionals' energies are single points on those structures, with hybrids only where the slab has a gap. A lower pose or path may exist, and only a few sorts of first reaction were searched. On a layer those were up to three sorts at what is left of the surface, and one attack on the inhibitor.", "known_errors": "Such calculations failed our test of whether they predict a measured selectivity. A kinetic rule, which we fixed beforehand, turned their energies into a call of growth on one surface, on the other, or with no selectivity. It was right for 22 of 50 published cases (44%), where always saying “no selectivity” is right for 25. Of the 25 selective cases it got 6 and had 3 backwards, and it called 9 of the other 25 selective. Where all the functionals agreed it was right for 19 of 38. On 24 further cases it got 11, as does that same guess. This tests the slabs, the energies and that rule together, and says nothing of any one energy's accuracy. The simpler comparisons of rates that are given here weren't tested themselves, and neither they nor the methods' agreement should be read as a forecast of whether or where a film grows. Each surface is one small, ideal patch, which is taken to stay as it is. A rate is that of the most reactive site that was found, however scarce, so a face with few such sites can seem as reactive as one with many. Steps, grain boundaries, dirt, later reactions, the precursor's decomposition in the gas and the growth of nuclei are left out, so a ratio of first steps' rates isn't a film's selectivity. This method's transition states missed our check against measurements: r²SCAN+rVV10 put 18 of 19, mostly of small molecules on silicon and metals, lower against the gas than experiments do, and was off by 0.38 eV on average (76% of their mean size, or 3.7 decades in a rate at 250 °C), and rev-vdW-DF2 by 0.30 eV (59%). A second check judged r²SCAN+rVV10's mean errors by pass marks that we fixed beforehand. Its measurements are mostly of small molecules, and its desorptions mostly of weakly bound ones, near 200 K. The 55 free-energy barriers to desorption from metals were 22% off, mostly too high, which passes, but is no better than guessing one value for all (rev-vdW-DF2 was 30% off, mostly too low, and misses). Without Au and Ag r²SCAN+rVV10's error is 32%, which would miss. The 31 on bare oxides and graphite were 18% off, which passes (rev-vdW-DF2 was 29% off, and misses). The 20 prefactors of desorption were 1.5 decades off, mostly too high, which only just passes, but is no better than guessing one value for all. The 16 free-energy barriers to a first reaction on metals were 26% off, mostly too low, which misses (rev-vdW-DF2 was 26% off, mostly too low, and misses). The 14 free-energy barriers to a layer's decomposition on metals were 51% off, mostly too high, which misses, and is no better than guessing one value for all (rev-vdW-DF2 was 50% off, and misses). The worst was four times too high, in a perfect layer that left its fragments no free site, and 3 more layers gave no value. The 10 chances that a precursor reacts at a collision were 4.2 decades off, too high in 8, which misses, and is no better than guessing one value for all (rev-vdW-DF2 was 4.0 decades off, too high in 8, and misses). About half of those references are our estimates from the dose that saturates a face, whereas the calculation is for its best site. The 12 chances that H₂ or CH₄ reacts at a collision with a metal were 1.6 decades off, too high in 12, which passes (rev-vdW-DF2 was 1.0 decades off, too high in 10, and passes). The 43 full layers' densities were 27% off, which misses. On metals the outcome was right for 42 of 43 molecules that react on heating, and 18 of 27 that leave whole, which misses. Another 5 of its slowest cases hadn't ended. No rate was checked for a precursor of Mo, Ru or Hf, on a native oxide, or for any precursor on a layer.", "definitions": "Energies are electronic ones, in eV, with no zero-point term. A binding energy, a top and a reaction energy count from the surface and the molecule apart, and are negative where they lie lower. A reaction's top is its highest saddle, or what stands in for one, and its products may lie higher still. Its barrier is that top above the whole molecule's bound state, as it's given. No barrier was searched between that state and the gas or a path's start, so the desorption barrier is taken as the binding's size. A reaction's values are those of the site where its path was followed, and its product may lie lower at another. A table of the fastest reaction's rates takes each method's own fastest at each temperature. But on a layer each reaction's way in from the gas was followed too, and gives the top where it's the harder step. A layer's loss counts from the intact layer, with any co-reactant apart. It's that of one of the better-held molecules, so a weaker one may go sooner, and the last ones later. A method that has no value for it is given r²SCAN+rVV10's in the fates. Those and the uptakes are a freshly dosed layer's, before any co-reactant. A star marks what is bound to the surface, and ·H a molecule or ligand that has taken up a hydrogen.", "rates": {"about": "Rates are by transition-state theory, from each named method's energies on r²SCAN+rVV10's structures, with a value for each temperature. The spread is the range of the methods' logarithms. rev-vdW-DF2 and optB88-vdW are close kin, so their agreement shows little. Gases are ideal, with their translation, rigid rotation, symmetry number and spin. Calculated vibrations are r²SCAN+rVV10's harmonic ones, of the whole molecule and of the surface's light atoms that it engages. A small imaginary one counts as real, and any under 50 cm⁻¹ is raised to that. Estimated vibrations come from a rule of ours, which turns a gas's rigid motions into soft vibrations and is fitted to calculated ones, so their prefactors are only typical ones. On 919 calculated states, most of them outside that fit, it misses the free energy's thermal part by 12% on average (about 13-fold in a rate at 280 °C), and by far more with bulky ligands, so it's shifted to match a like calculated state where there is one. For a bulky precursor that is bonded or reacting on an insulator's layer, that shift instead comes from fits of ours to how tightly its structure is held, made on about 4,000 calculated states. With each face left out in turn, they miss those states' thermal part by 5% on average (about threefold in a rate at 250 °C). They're less sure in the most crowded states, and at a top that is no saddle. On a conductor's layer the same fits are used, and are less sure, since they were made on insulators. They're corrected there by half of their mean miss on the clean face, for that precursor or else for others. Every site is taken to cover 0.2 nm², to match the calculated one, to ignore its neighbours and to trap each molecule that strikes it while it's empty. Desorption follows from that by detailed balance. “At once” marks a constant over kT/h, about 10¹³ s⁻¹, where this theory fails and no spread is given. A reaction's rate is how fast an unreacted site is converted for good, if that were its only reaction. A product can fall back until its by-product leaves, or until a further step uses it up, which is assumed to take a second. Only the time that a site spends unreacted is counted, so a rate can exceed that step's. A layer's group that leaves as a molecule counts as lost only once it's in the gas. An H atom that splits off an arriving molecule on a metal is assumed not to return. The rate includes the wait for a molecule, so it can't exceed the collisions, and methods that all reach that limit may still differ on the barrier. Tunnelling, other conformers and a weakly bound molecule's free gliding are left out, so the spread isn't the whole error. These are single steps on an ideal face, and not rates of growth.", "celsius": [150, 250, 350], "pressures_Pa": {"precursor": 10, "inhibitor": 100, "co-reactant": 100}}, "surfaces": {"Ru(0001)": {"is": "bare Ru(0001)", "work_function_eV": {"r²SCAN+rVV10": 5.15}}, "HfO₂": {"is": "amorphous HfO₂ with 6.7 OH per nm²", "note": "This is one patch of 1.2 nm² of one glass, whose sites differ from each other and from other patches'.", "slab's_band_edges_from_the_vacuum_eV": {"r²SCAN+rVV10": {"highest_filled": -5.69, "lowest_empty": -1.4}, "HSE06-D3(BJ)": {"highest_filled": -6.39, "lowest_empty": -1.07}}}}, "precursor_on_the_clean_surfaces": {"Ru(0001)": {"doubts": ["Some of these results are doubtful; see the notes after them."], "whole_molecule": {"held_by": "3 bonds between its Hf and the face's Ru and 3 bonds between its N and the face's Ru", "shortest_distances_Å": {"its Hf to the face's Ru": 2.85, "its N to the face's Ru": 2.22}, "its_most_stretched_bond": "Hf–N, by 5%", "bader_charge_of_the_bound_molecule_e": 0.01, "binding_energy_eV": {"r²SCAN+rVV10": -4.0, "rev-vdW-DF2": -3.24, "optB88-vdW": -3.21, "spread": "0.79 eV (20%)"}, "vibrations": "calculated", "desorption": {"log10_rate_constant_per_second": {"r²SCAN+rVV10": [-23.9, -14.8, -8.6], "rev-vdW-DF2": [-14.8, -7.4, -2.5], "optB88-vdW": [-14.5, -7.2, -2.3], "spread": [9.4, 7.6, 6.3]}}}, "fastest_reaction_by_r²SCAN+rVV10_at_250_C": {"equation": "Hf(NMe₂)₄ → C₈H₂₃HfN₄* + H*, by C–H scission", "doubts": ["Some of these results are doubtful; see the notes after them."], "sort": "scission of one of its C–H bonds", "lengths_at_its_top_Å": {"C–H, parting": 1.52}, "bader_charge_of_the_gas's_atoms_at_its_end_e": -0.48, "reaction_energy_eV": {"r²SCAN+rVV10": -4.51, "rev-vdW-DF2": -3.7, "optB88-vdW": -3.55, "spread": "0.96 eV (21%)"}, "vibrations": "calculated", "notes_on_the_results": {"doubts": ["On its path the molecule comes near its periodic image, so the values include that contact."]}}, "other_reactions": [{"equation": "Hf(NMe₂)₄ → Hf(NMe₂)₃* + NMe₂*", "doubts": ["Some of these results are doubtful; see the notes after them."], "r²SCAN+rVV10": {"reaction_energy_eV": -3.94}, "notes_on_the_results": {"doubts": ["At 250 °C its product mostly falls back.", "On its path the molecule comes near its periodic image, so the values include that contact."]}}], "notes_on_the_results": {"doubts": ["The bound molecule comes within 2.8 Å of its periodic image, so its energy includes that contact."]}}, "HfO₂": {"doubts": ["Some of these results are doubtful; see the notes after them."], "whole_molecule": {"held_by": "1 bond between its Hf and the face's O, 1 bond between its N and the face's Hf and 1 hydrogen bond between its N and the face's H", "shortest_distances_Å": {"its Hf to the face's O": 2.13, "its N to the face's Hf": 2.33, "its N to the face's H": 1.88}, "its_most_stretched_bond": "Hf–N, by 11%", "bader_charge_of_the_bound_molecule_e": 0.07, "binding_energy_eV": {"r²SCAN+rVV10": -2.19, "rev-vdW-DF2": -1.83, "optB88-vdW": -2.14, "HSE06-D3(BJ)": -2.18, "ωB97M-V": -2.24, "spread": "0.41 eV (19%)"}, "vibrations": "calculated", "desorption": {"log10_rate_constant_per_second": {"r²SCAN+rVV10": [-2.5, 2.2, 5.5], "rev-vdW-DF2": [1.7, 5.7, 8.3], "optB88-vdW": [-1.9, 2.7, 5.9], "HSE06-D3(BJ)": [-2.4, 2.3, 5.5], "ωB97M-V": [-3.2, 1.7, 5.0], "spread": [4.9, 4.0, 3.3]}}}, "fastest_reaction_by_r²SCAN+rVV10_at_250_C": {"equation": "O–H* + Hf(NMe₂)₄ → O–Hf(NMe₂)₃* + HNMe₂", "doubts": ["Some of these results are doubtful; see the notes after them."], "sort": "exchange of its NMe₂ with the face's O–H", "lengths_at_its_top_Å": {"O–H, parting": 1.1, "H–N, forming": 1.5, "Hf–O, forming": 2.56}, "desorption_barrier_of_the_by_product_eV": {"r²SCAN+rVV10": 1.08, "rev-vdW-DF2": 0.94, "optB88-vdW": 1.08, "HSE06-D3(BJ)": 0.92, "ωB97M-V": 1.17, "spread": "0.25 eV (23%)"}, "vibrations": "calculated and estimated", "notes_on_the_results": {"doubts": ["Another proposed path, which might be lower, came to nothing in DFT."]}}, "other_reactions": [{"equation": "Hf(NMe₂)₄ → HfC₈H₂₄N₄(H)*, with what it took from the face in brackets", "no_result": "DFT followed it, but its top, its product or its rate was unsound, so its values are left out. As calculated it wasn't clearly faster than those that are given, though it might be."}, {"equation": "Hf(NMe₂)₄ → Hf(NMe₂)₃* + NMe₂*", "no_result": "DFT followed it, but its top, its product or its rate was unsound, so its values are left out. As calculated it wasn't clearly faster than those that are given, though it might be."}], "notes_on_the_results": {"doubts": ["The face has rearranged under the bound molecule, in that 1 of its Hf–O bonds parted. The binding includes that, and no barrier to it was searched for."]}}}, "inhibitor_on_the_clean_surfaces": {"Ru(0001)": {"whole_molecule": {"held_by": "1 bond between its N and the face's Ru", "shortest_distances_Å": {"its N to the face's Ru": 2.21}, "bader_charge_of_the_bound_molecule_e": 0.09, "binding_energy_eV": {"r²SCAN+rVV10": -1.85, "rev-vdW-DF2": -1.6, "optB88-vdW": -1.65, "spread": "0.25 eV (14%)"}, "vibrations": "calculated", "desorption": {"log10_prefactor_per_second_at_250_C": 18.1, "log10_rate_constant_per_second": {"r²SCAN+rVV10": [-3.1, 1.0, 3.7], "rev-vdW-DF2": [-0.2, 3.3, 5.7], "optB88-vdW": [-0.7, 2.9, 5.3], "spread": [2.9, 2.3, 2.0]}}}, "fastest_reaction_by_r²SCAN+rVV10_at_250_C": {"equation": "BuNH₂ → C₄H₁₀N* + H*, by C–H scission", "doubts": ["Some of these results are doubtful; see the notes after them."], "sort": "scission of one of its C–H bonds", "lengths_at_its_top_Å": {"C–H, parting": 1.55}, "bader_charge_of_the_gas's_atoms_at_its_end_e": -0.46, "reaction_energy_eV": {"r²SCAN+rVV10": -2.12, "rev-vdW-DF2": -1.77, "optB88-vdW": -1.63, "spread": "0.49 eV (23%)"}, "vibrations": "calculated", "log10_prefactor_per_second_at_250_C": 12.8, "notes_on_the_results": {"doubts": ["By r²SCAN+rVV10 at 250 °C its H could return within a second, so its rate holds only if that H is carried off."]}}, "other_reactions": [{"equation": "BuNH₂ → C₄H₁₀N* + H*, by N–H scission", "r²SCAN+rVV10": {"reaction_energy_eV": -2.02}}]}, "HfO₂": {"whole_molecule": {"held_by": "1 bond between its N and the face's Hf", "shortest_distances_Å": {"its N to the face's Hf": 2.44}, "bader_charge_of_the_bound_molecule_e": 0.06, "binding_energy_eV": {"r²SCAN+rVV10": -1.5, "optB88-vdW": -1.52, "HSE06-D3(BJ)": -1.57, "ωB97M-V": -1.57}, "vibrations": "calculated", "desorption": {"log10_prefactor_per_second_at_250_C": 18.2, "log10_rate_constant_per_second": {"r²SCAN+rVV10": [1.8, 5.0, 7.1], "rev-vdW-DF2": [4.2, 6.9, 8.7], "optB88-vdW": [1.7, 4.8, 7.0], "HSE06-D3(BJ)": [1.0, 4.3, 6.5], "ωB97M-V": [1.0, 4.3, 6.5], "spread": [3.2, 2.6, 2.2]}}}, "fastest_reaction_by_r²SCAN+rVV10_at_250_C": {"equation": "OH* + BuNH₂ → C₄H₁₀N* + H₂O", "sort": "condensation of its N–H with the face's O–H group", "lengths_at_its_top_Å": {"N–H, parting": 1.61, "H–O, forming": 1.03, "Hf–N, forming": 2.12}, "desorption_barrier_of_the_by_product_eV": {"r²SCAN+rVV10": 0.91, "rev-vdW-DF2": 0.83, "optB88-vdW": 0.86, "HSE06-D3(BJ)": 0.86, "ωB97M-V": 0.76, "spread": "0.15 eV (16%)"}, "vibrations": "calculated", "log10_prefactor_per_second_at_250_C": 12.8}, "other_reactions": [{"equation": "BuNH₂ → C₄H₁₀N* + H*, by N–H scission", "doubts": ["Some of these results are doubtful; see the notes after them."], "r²SCAN+rVV10": {"reaction_energy_eV": -0.37}, "notes_on_the_results": {"doubts": ["At 250 °C its product mostly falls back.", "Another proposed path, which might be lower, came to nothing in DFT."]}}]}}, "inhibitor_layers": {"Ru(0001)": {"form": "a layer of C₄H₁₀N from BuNH₂, held by C–Ru and N–Ru bonds (BuNH₂ → C₄H₁₀N* + ½ H₂)", "molecules_in_the_cell": 4, "molecules_per_nm2": 2.5, "height_Å": 4.2, "bonds_to_the_face": {"C–Ru": {"for_each_molecule": 1.0, "mean_Å": 2.17}, "N–Ru": {"for_each_molecule": 1.0, "mean_Å": 2.19}}, "share_of_the_face_hidden_from_above": 0.8, "widest_opening_from_above_Å": 2.3, "widest_opening_with_one_missing_Å": 4.7, "energy_of_adding_the_first_eV": {"r²SCAN+rVV10": -1.46, "rev-vdW-DF2": -1.25, "optB88-vdW": -1.18, "spread": "0.28 eV (19%)"}, "loss_by_heat": {"equation": "C₄H₁₀N* → C₄H₉N + H*", "doubts": ["Some of these results are doubtful; see the notes after them."], "note": "In r²SCAN+rVV10 its top is crossed far faster than this, and the rate is set by the escape of what leaves.", "reaction_energy_with_the_by_product_adsorbed_eV": {"r²SCAN+rVV10": -0.05, "rev-vdW-DF2": -0.06, "optB88-vdW": 0.08, "spread": "0.14 eV"}, "reaction_energy_with_the_by_product_in_the_gas_eV": {"r²SCAN+rVV10": 1.7, "rev-vdW-DF2": 1.5, "optB88-vdW": 1.64, "spread": "0.20 eV (12%)"}, "vibrations": "calculated", "log10_rate_per_molecule_per_second": {"r²SCAN+rVV10": [-1.1, 2.8, 5.4], "rev-vdW-DF2": [1.2, 4.7, 7.0], "optB88-vdW": [1.1, 4.6, 6.8], "spread": [2.3, 1.9, 1.6]}, "notes_on_the_results": {"doubts": ["The layer is crowded, in that its weakest molecule gains 0.6 eV less than a lone one in r²SCAN+rVV10. Any one molecule's loss can relieve that, so a fast loss may only thin the layer.", "Its molecules also rest on the face by a fully bonded N, O or S. Scissions at that atom weren't searched, so the layer may go far sooner than this."]}}, "loss_by_H₂O": {"equation": "C₄H₁₀N* + H₂O → BuNH₂ + OH*", "doubts": ["Some of these results are doubtful; see the notes after them."], "reaction_energy_with_the_by_product_in_the_gas_eV": {"r²SCAN+rVV10": 0.35, "rev-vdW-DF2": 0.3, "optB88-vdW": 0.32, "spread": "0.05 eV (14%)"}, "vibrations": "calculated", "log10_rate_per_molecule_per_second": {"r²SCAN+rVV10": [0.4, 0.7, 0.9], "rev-vdW-DF2": [-1.0, -0.5, -0.1], "optB88-vdW": [-1.1, -0.5, -0.2], "spread": [1.5, 1.2, 1.1]}, "notes_on_the_results": {"doubts": ["A stretch of its way has no located saddle, and a higher one may lie there.", "The layer is crowded, in that its weakest molecule gains 0.6 eV less than a lone one in r²SCAN+rVV10. Any one molecule's loss can relieve that, so a fast loss may only thin the layer."]}}}, "HfO₂": {"form": "a layer of C₄H₁₀N from BuNH₂, held by N–Hf bonds, in place of some of the face's OH (BuNH₂ + OH* → C₄H₁₀N* + H₂O)", "molecules_in_the_cell": 5, "molecules_per_nm2": 4.2, "height_Å": 4.2, "bonds_to_the_face": {"N–Hf": {"for_each_molecule": 1.6, "mean_Å": 2.25}}, "share_of_the_face_hidden_from_above": 0.94, "widest_opening_from_above_Å": 1.4, "widest_opening_with_one_missing_Å": 3.1, "face's_protons_left_in_the_cell": {"O–H": 3}, "energy_of_adding_the_first_eV": {"r²SCAN+rVV10": 0.34, "rev-vdW-DF2": 0.33, "optB88-vdW": 0.24, "HSE06-D3(BJ)": 0.18, "ωB97M-V": 0.29, "spread": "0.16 eV (47%)"}, "loss_by_heat": {"equation": "C₄H₁₀N* + H* → BuNH₂", "reaction_energy_with_the_by_product_in_the_gas_eV": {"r²SCAN+rVV10": 1.07, "rev-vdW-DF2": 0.91, "optB88-vdW": 1.15, "HSE06-D3(BJ)": 1.03, "ωB97M-V": 1.19, "spread": "0.28 eV (26%)"}, "vibrations": "calculated", "log10_rate_per_molecule_per_second": {"r²SCAN+rVV10": [5.1, 6.6, 7.5], "rev-vdW-DF2": [5.8, 7.1, 7.9], "optB88-vdW": [4.7, 6.6, 7.6], "HSE06-D3(BJ)": [5.2, 6.7, 7.6], "ωB97M-V": [3.8, 6.7]}}, "loss_by_H₂O": {"equation": "C₄H₁₀N* + H₂O → BuNH₂ + OH*", "doubts": ["Where a top has no imaginary vibration, its softest one is taken as the reaction's.", "Some of these results are doubtful; see the notes after them."], "reaction_energy_with_the_by_product_in_the_gas_eV": {"r²SCAN+rVV10": -0.13, "rev-vdW-DF2": -0.15, "optB88-vdW": 0.03, "HSE06-D3(BJ)": -0.02, "ωB97M-V": 0.0, "spread": "0.18 eV (138%)"}, "vibrations": "calculated", "log10_rate_per_molecule_per_second": {"r²SCAN+rVV10": [-0.3, 0.0, 0.3], "rev-vdW-DF2": [-1.2, -0.7, -0.3], "optB88-vdW": [-1.0, -0.6, -0.2], "HSE06-D3(BJ)": [-1.7, -1.1, -0.7], "ωB97M-V": [-2.2, -1.5, -1.0], "spread": [1.9, 1.5]}, "notes_on_the_results": {"doubts": ["Another proposed path, which might be lower, came to nothing in DFT.", "A stretch of its way has no located saddle, and a higher one may lie there.", "Its top has no imaginary vibration among the atoms that were moved, so it's very flat, or needs more of the face to move."]}}, "notes_on_the_results": {"doubts": ["At 200 °C, with the inhibitor at 100 Pa and what it gives off at 0.1 Pa, this layer's free energy is about 1.1 eV a cell above that of the clean face, by r²SCAN+rVV10 and a lone molecule's thermal terms. So it would fill only with more of the inhibitor, or less of that gas."]}}}, "precursor_on_a_full_layer": {"Ru(0001)": {"note": "These take the layer as given, though r²SCAN+rVV10 doesn't show it to stay at 250 or 350 °C.", "cell": "1.57 nm², with 160 atoms in the slab and its layer, 2×2 k-points and a cutoff of 510 eV", "whole_molecule": {"held_by": "no bond or hydrogen bond, going by distances", "shortest_distances_Å": {"its H to the face's Ru": 2.82}, "height_of_its_Hf_above_the_undisturbed_layer's_highest_heavy_atom_Å": 1.6, "bader_charge_of_the_bound_molecule_e": -0.02, "binding_energy_eV": {"r²SCAN+rVV10": -1.0, "rev-vdW-DF2": -0.83, "optB88-vdW": -1.22, "spread": "0.39 eV (39%)"}, "vibrations": "estimated", "desorption": {"log10_prefactor_per_second_at_250_C": 19.1, "log10_rate_constant_per_second": {"r²SCAN+rVV10": [8.5, 10.5, 11.9], "rev-vdW-DF2": [10.5, 12.2, "at once"], "optB88-vdW": [5.8, 8.4, 10.1], "spread": [4.7, 3.8, null]}}}, "fastest_reaction_by_r²SCAN+rVV10_at_250_C": {"equation": "Hf(NMe₂)₄ → C₈H₂₃HfN₄* + H*, by C–H scission", "doubts": ["Some of these results are doubtful; see the notes after them."], "sort": "scission of one of its C–H bonds", "lengths_at_its_top_Å": {"C–H, parting": 1.62}, "reaction_energy_eV": {"r²SCAN+rVV10": -0.68, "rev-vdW-DF2": -0.22, "optB88-vdW": -0.41, "spread": "0.46 eV (68%)"}, "vibrations": "estimated", "log10_prefactor_per_second_at_250_C": 10.8, "notes_on_the_results": {"doubts": ["By r²SCAN+rVV10 at 250 °C its H could return within a second, so its rate holds only if that H is carried off."]}}, "other_reactions": [{"equation": "[C₄H₉N]H* + Hf(NMe₂)₄ → [C₄H₉N]Hf(NMe₂)₃* + HNMe₂, where the inhibitor's group is in square brackets", "doubts": ["Some of these results are doubtful; see the notes after them."], "r²SCAN+rVV10": {"reaction_energy_with_the_by_product_in_the_gas_eV": 0.1}, "notes_on_the_results": {"doubts": ["Its saddle wasn't followed down to the reactants and the products."]}}]}, "HfO₂": {"note": "These take the layer as given, though r²SCAN+rVV10 doesn't show it to stay at 150 or 250 or 350 °C.", "not_searched": ["The clean face's reaction Hf(NMe₂)₄ → Hf(NMe₂)₃* + NMe₂* wasn't searched here."], "whole_molecule": {"held_by": "no bond or hydrogen bond, going by distances", "shortest_distances_Å": {"its N to an inhibitor's H": 2.5}, "height_of_its_Hf_above_the_undisturbed_layer's_highest_heavy_atom_Å": 1.4, "bader_charge_of_the_bound_molecule_e": 0.02, "binding_energy_eV": {"r²SCAN+rVV10": -0.74, "rev-vdW-DF2": -0.64, "optB88-vdW": -1.02, "HSE06-D3(BJ)": -0.78, "ωB97M-V": -0.85, "spread": "0.38 eV (51%)"}, "vibrations": "estimated", "desorption": {"log10_rate_constant_per_second": {"r²SCAN+rVV10": [11.6, "at once", "at once"], "rev-vdW-DF2": [12.8, "at once", "at once"], "optB88-vdW": [8.2, 10.3, 11.7], "HSE06-D3(BJ)": [11.1, 12.7, "at once"], "ωB97M-V": [10.3, 12.0, "at once"], "spread": [4.6, null, null]}}}, "fastest_reaction_by_r²SCAN+rVV10_at_250_C": {"equation": "Hf(NMe₂)₄ → HfC₈H₂₄N₄(H)*, with what it took from the face in brackets", "doubts": ["Some of these results are doubtful; see the notes after them."], "sort": "a reaction in which the face's O–H bond parts", "lengths_at_its_top_Å": {"O–H, parting": 1.31, "N–H, forming": 1.21}, "reaction_energy_eV": {"r²SCAN+rVV10": 0.15, "rev-vdW-DF2": 0.41, "optB88-vdW": -0.09, "HSE06-D3(BJ)": 0.25, "ωB97M-V": 0.01, "spread": "0.50 eV (333%)"}, "vibrations": "estimated", "log10_prefactor_per_second_at_250_C": 9.6, "notes_on_the_results": {"doubts": ["By r²SCAN+rVV10 at 250 °C its product mostly falls back, so its rate rests on the assumed further step, and would be higher if that is quicker.", "Its saddle wasn't followed down to the reactants and the products.", "Its product has a HfC₈H₂₅N₄ with no bond to the face or the layer. Whether that would stay wasn't calculated."]}}, "other_reactions": [{"equation": "O–H* + Hf(NMe₂)₄ → O–Hf(NMe₂)₃* + HNMe₂", "doubts": ["Some of these results are doubtful; see the notes after them."], "r²SCAN+rVV10": {"reaction_energy_with_the_by_product_in_the_gas_eV": 1.06}, "notes_on_the_results": {"doubts": ["Its saddle wasn't followed down to the reactants and the products.", "The search drew one of the face's own O atoms 2.1 Å up, and the energies include that. No barrier to that was calculated.", "The search drew one of the face's own O atoms 2.1 Å up in the products, and the energies include that. No barrier to that was calculated.", "Other bonds changed too, or an inhibitor was pushed up, and the energies include that."]}}, {"equation": "[C₄H₉N]H* + Hf(NMe₂)₄ → [C₄H₉N]Hf(NMe₂)₃* + HNMe₂, where the inhibitor's group is in square brackets", "r²SCAN+rVV10": {"reaction_energy_with_the_by_product_in_the_gas_eV": 0.34}}]}}, "precursor_on_a_layer_with_one_molecule_missing": {"Ru(0001)": {"note": "These take the layer as given, though r²SCAN+rVV10 doesn't show it to stay at 250 or 350 °C.", "cell": "1.57 nm², with 145 atoms in the slab and its layer, 2×2 k-points and a cutoff of 510 eV", "not_searched": ["No further reaction was searched, since in the learned potential the precursor reacts freely with the face itself."], "whole_molecule": {"held_by": "bonding of its Hf to the face's Ru and bonding of its N to the face's Ru", "shortest_distances_Å": {"its Hf to the face's Ru": 2.98, "its N to the face's Ru": 2.18}, "height_of_its_Hf_above_the_undisturbed_layer's_highest_heavy_atom_Å": -1.6, "bader_charge_of_the_bound_molecule_e": -0.04, "binding_energy_eV": {"r²SCAN+rVV10": -1.9, "optB88-vdW": -1.54}, "vibrations": "estimated", "desorption": {"log10_prefactor_per_second_at_250_C": 25.0, "log10_rate_constant_per_second": {"r²SCAN+rVV10": [2.6, 6.9, 9.8], "rev-vdW-DF2": [9.8, 12.7, "at once"], "optB88-vdW": [6.9, 10.3, 12.7], "spread": [7.2, 5.8, null]}}}, "fastest_reaction_by_r²SCAN+rVV10_at_250_C": {"equation": "Hf(NMe₂)₄ → C₈H₂₃HfN₄* + H*, by C–H scission", "sort": "scission of one of its C–H bonds", "lengths_at_its_top_Å": {"C–H, parting": 1.5}, "reaction_energy_eV": {"r²SCAN+rVV10": -2.52, "rev-vdW-DF2": -1.9, "optB88-vdW": -2.0, "spread": "0.62 eV (25%)"}, "vibrations": "estimated", "log10_prefactor_per_second_at_250_C": 13.4}}, "HfO₂": {"note": "These take the layer as given, though r²SCAN+rVV10 doesn't show it to stay at 150 or 250 or 350 °C.", "not_searched": ["The clean face's reaction Hf(NMe₂)₄ → Hf(NMe₂)₃* + NMe₂* wasn't searched here."], "whole_molecule": {"held_by": "no bond or hydrogen bond, going by distances", "shortest_distances_Å": {"its Hf to an inhibitor's H": 3.1}, "height_of_its_Hf_above_the_undisturbed_layer's_highest_heavy_atom_Å": 1.0, "bader_charge_of_the_bound_molecule_e": 0.02, "binding_energy_eV": {"r²SCAN+rVV10": -0.89, "rev-vdW-DF2": -0.76, "optB88-vdW": -1.13, "HSE06-D3(BJ)": -0.91, "ωB97M-V": -0.96, "spread": "0.37 eV (42%)"}, "vibrations": "estimated", "desorption": {"log10_prefactor_per_second_at_250_C": 19.1, "log10_rate_constant_per_second": {"r²SCAN+rVV10": [9.8, 11.6, 12.8], "rev-vdW-DF2": [11.4, 12.9, "at once"], "optB88-vdW": [6.9, 9.3, 10.8], "HSE06-D3(BJ)": [9.6, 11.5, 12.7], "ωB97M-V": [8.9, 10.9, 12.2], "spread": [4.5, 3.6, null]}}}}}, "comparison": {"about": "These are calculated steps on ideal slabs, and no forecast of whether or where a film grows, even where the methods agree. A rule that we built on such steps called 22 of 50 published cases of selective deposition rightly (44%), where always saying “no selectivity” gets 25. What follows comes from the same states as the rates above. The precursor's uptake is how often an empty site gains it for at least a second. Where the bound molecule stays that long, every collision is assumed to count, less any that a calculated saddle before that state turns back. Otherwise it's the collisions times the chance of its likeliest reaction that leaves its central atom there. It has a range where a product can fall back or carry that atom off, or where the whole molecule, if it ignored its neighbours, would fill most sites but leaves within a second, as the further step that uses that state up takes a second or no time. Where r²SCAN+rVV10 has a by-product leave within that second, its calculated exit is the further step, and gives no range. By our own criterion the inhibitor stays where a lone molecule takes the layer's form within 100 s at 100 Pa, and then can't return to the gas within a second. A form that loses an H to a metal, or an acidic one to a bare metallic nitride's N or a metal's adsorbed O (whose hop to the metal is assumed), stays instead unless it's over 0.2 eV uphill in free energy, with that H adsorbed or gone as H₂ at 0.1 Pa, and always where we lack the H's energy. The layer is then taken to be complete, unless heat removes one of its molecules, or takes one over the top of a scission on a metal (other than a β hydrogen's), within a second, which may only thin it, and the precursor then has no rate. Nor has it where a form that wouldn't last crosses such a top, or loses one of two fragments other than H, sooner than it returns to the gas. Otherwise, where no form stays the surface is taken to be clean, though a few molecules may still break there, and where only another form does, whose layer wasn't calculated, the precursor has no rate. A layer is full by our own cut-off on what a further molecule gains, and a missing molecule's site is as it was before the inhibitor came. Further bonds, cross-links and reactions of a molecule's leftover ligands are left out, and only a few sorts of loss were searched. A form that has given off a by-product is assumed not to return, though on a hydroxylated oxide it might, by taking a neighbouring OH's proton.", "the_inhibitor's_fate": {"Ru(0001)": {"note": "These leave out a possible way of decomposing, which wasn't searched.", "r²SCAN+rVV10": ["stays but loses a further H", "thins or decomposes", "thins or decomposes"], "rev-vdW-DF2": ["thins or decomposes", "thins or decomposes", "thins or decomposes"], "optB88-vdW": ["thins or decomposes", "thins or decomposes", "thins or decomposes"]}, "HfO₂": {"r²SCAN+rVV10": ["reacts too slowly to stay", "thins or decomposes", "thins or decomposes"], "rev-vdW-DF2": ["has no known fate (its layer's energies and a lone molecule's disagree)", "thins or decomposes", "thins or decomposes"], "optB88-vdW": ["reacts too slowly to stay", "thins or decomposes", "thins or decomposes"], "HSE06-D3(BJ)": ["reacts too slowly to stay", "thins or decomposes", "thins or decomposes"], "ωB97M-V": ["reacts too slowly to stay", "thins or decomposes", "thins or decomposes"]}}, "log10_of_the_precursor's_uptake_on_Ru(0001)_over_that_on_HfO₂": {"without the inhibitor": {"r²SCAN+rVV10": [0.0, 0.0, 0.0], "rev-vdW-DF2": [0.0, 0.0, 0.2], "optB88-vdW": [0.0, 0.0, 0.0], "spread": [0.0, 0.0, 0.2]}}, "at_250_C": {"the inhibitor": "By r²SCAN+rVV10, on Ru(0001) the inhibitor thins or decomposes, and on HfO₂ it thins or decomposes. On Ru(0001) heat removes a better-held molecule of the layer in about 10^-3 s (C₄H₁₀N* → C₄H₉N + H*, +1.7 eV), which may only thin it, as it's crowded. What that leaves can differ from the calculated gap. On Ru(0001) H₂O removes a better-held molecule of the layer in very roughly 10^-1 s (C₄H₁₀N* + H₂O → BuNH₂ + OH*, +0.4 eV), which may only thin it, as it's crowded. What that leaves can differ from the calculated gap. On HfO₂ heat removes a better-held molecule of the layer in about 10^-7 s (C₄H₁₀N* + H* → BuNH₂, +1.1 eV). What that leaves can differ from the calculated gap. On HfO₂ H₂O removes a better-held molecule of the layer in very roughly 10^0 s (C₄H₁₀N* + H₂O → BuNH₂ + OH*, -0.1 eV). What that leaves can differ from the calculated gap.", "without the inhibitor": "By r²SCAN+rVV10, on Ru(0001) the precursor binds by 4.0 eV and stays, and is assumed to be taken up at every collision, which is an upper limit, as any barrier on its way in is left out. On HfO₂ the precursor is taken up by reacting (O–H* + Hf(NMe₂)₄ → O–Hf(NMe₂)₃* + HNMe₂), at about 10^4 s⁻¹. Its calculated uptake is within tenfold on the two by all 3 methods. It's over 1 s⁻¹ on both by all 3 methods."}}, "run_times": {"about": "Measured hours of all the calculations that this pair draws on, most of which other records share. A card is a GPU.", "programs": ["dft", "dft", "PET-MAD-S 1.6.0", "simple-dftd3 1.7"], "r²SCAN+rVV10": {"core_hours": 1965.13}, "rev-vdW-DF2": {"core_hours": 241.2}, "optB88-vdW": {"core_hours": 246.21}, "HSE06-D3(BJ)": {"core_hours": 146.48, "card_hours": 0.12}, "ωB97M-V": {"core_hours": 665.19, "card_hours": 0.27}, "searches, and other runs": {"core_hours": 697.7, "card_hours": 0.4}}}